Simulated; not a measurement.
{"series": "recombinative desorption, as the face changes (reaction: H* + H* → H₂(g); crystal: GaAs; cover of the other sites: none)", "what_changes": "the face", "about": "These values are gathered from the members' own records, and the series may have further members that aren't given here. A pair of members is compared in the methods that have both. The methods disagree on it if two put it in opposite orders, each by more than any stated margin, and it's otherwise too close to tell if one is within that margin. Signs are counted likewise. A percentage is null where the mean size is within the margin. Agreement between methods doesn't show that they're right.", "quantities": [{"quantity": "the barrier from the lowest earlier minimum on the surface to the saddle, in eV", "methods_and_checks": ["Plane-wave PAW DFT on slabs in the DFT code, with no zero-point terms. A learned potential proposed the structures, r²SCAN+rVV10 converged them, and any other method is a single point on those. This sort of step missed our check against measurements. Against 6 measured barriers to the desorption of H₂ from Si, Ge and diamond, and of HCl and HBr from Ge, with zero-point terms added and the lowest of our mechanisms for each, r²SCAN+rVV10 was off by 0.33 eV on average (15% of their mean size), and too high in 4. On the same structures the error was 0.34 eV (15%) in HSE06-D3(BJ), 0.43 eV (19%) in rev-vdW-DF2, 0.49 eV (21%) in RPBE. Of 8 differences over 0.3 eV between those cases, r²SCAN+rVV10 had the right sign in 8, and was off by 0.63 eV (39%) on average. Most of the references rest on desorption peaks with an assumed prefactor, and are uncertain by about 15%. The largest misses, on diamond, are each for one mechanism. RPBE has no dispersion term, so can put a state that dispersion binds, as it does a large adsorbed molecule, far too high. The methods' agreement is therefore also counted without it."], "members": [{"member": "(001)-c(4×4)α, at the two atoms of one dimer (Ga–H and As–H)", "note": "Its own record lists a doubt.", "r²SCAN+rVV10": 1.3, "HSE06-D3(BJ)": 1.38, "rev-vdW-DF2": 1.18, "RPBE": 1.2}, {"member": "(110), at two bonded surface atoms (Ga–H and As–H)", "note": "Its own record lists a doubt.", "r²SCAN+rVV10": 1.38, "HSE06-D3(BJ)": 1.45, "rev-vdW-DF2": 1.28, "RPBE": 1.28, "ωB97M-V": 1.64}, {"member": "(111)A-2×2, at two bonded surface atoms (Ga–H and As–H)", "note": "Its own record lists a doubt.", "r²SCAN+rVV10": 1.32, "HSE06-D3(BJ)": 1.37, "rev-vdW-DF2": 1.18, "RPBE": 1.23, "ωB97M-V": 1.58}], "agreement": {"margin": 0.03, "all methods but RPBE": {"on_each_member's_sign": {"agree": 3, "disagree": 0}, "on_each_pair's_order": {"agree": 2, "disagree": 0, "too_close_to_tell": 1}}, "all methods": {"on_each_member's_sign": {"agree": 3, "disagree": 0}, "on_each_pair's_order": {"agree": 2, "disagree": 0, "too_close_to_tell": 1}}, "HSE06-D3(BJ) against r²SCAN+rVV10": {"on_each_member's_sign": {"agree": 3, "disagree": 0}, "on_each_pair's_order": {"agree": 2, "disagree": 0, "too_close_to_tell": 1}, "mean_difference": 0.0667, "mean_absolute_difference_as_percent_of_the_mean_size": 5.0, "mean_absolute_difference_in_changes_between_members_as_percent_of_their_mean_size": 37.5}, "rev-vdW-DF2 against r²SCAN+rVV10": {"on_each_member's_sign": {"agree": 3, "disagree": 0}, "on_each_pair's_order": {"agree": 2, "disagree": 0, "too_close_to_tell": 1}, "mean_difference": -0.12, "mean_absolute_difference_as_percent_of_the_mean_size": 9.0, "mean_absolute_difference_in_changes_between_members_as_percent_of_their_mean_size": 50.0}, "ωB97M-V against r²SCAN+rVV10": {"on_each_member's_sign": {"agree": 2, "disagree": 0}, "on_each_pair's_order": {"agree": 1, "disagree": 0}, "mean_difference": 0.26, "mean_absolute_difference_as_percent_of_the_mean_size": 19.3, "mean_absolute_difference_in_changes_between_members_as_percent_of_their_mean_size": 0.0}, "RPBE against r²SCAN+rVV10": {"on_each_member's_sign": {"agree": 3, "disagree": 0}, "on_each_pair's_order": {"agree": 2, "disagree": 0, "too_close_to_tell": 1}, "mean_difference": -0.0967, "mean_absolute_difference_as_percent_of_the_mean_size": 7.3, "mean_absolute_difference_in_changes_between_members_as_percent_of_their_mean_size": 12.5}}}, {"quantity": "the largest rise on the whole way from the reactants to the products, any desorption included, in eV", "methods_and_checks": ["Plane-wave PAW DFT on slabs in the DFT code, with no zero-point terms. A learned potential proposed the structures, r²SCAN+rVV10 converged them, and any other method is a single point on those. This sort of step missed our check against measurements. Against 6 measured barriers to the desorption of H₂ from Si, Ge and diamond, and of HCl and HBr from Ge, with zero-point terms added and the lowest of our mechanisms for each, r²SCAN+rVV10 was off by 0.33 eV on average (15% of their mean size), and too high in 4. On the same structures the error was 0.34 eV (15%) in HSE06-D3(BJ), 0.43 eV (19%) in rev-vdW-DF2, 0.49 eV (21%) in RPBE. Of 8 differences over 0.3 eV between those cases, r²SCAN+rVV10 had the right sign in 8, and was off by 0.63 eV (39%) on average. Most of the references rest on desorption peaks with an assumed prefactor, and are uncertain by about 15%. The largest misses, on diamond, are each for one mechanism. RPBE has no dispersion term, so can put a state that dispersion binds, as it does a large adsorbed molecule, far too high. The methods' agreement is therefore also counted without it."], "members": [{"member": "(001)-c(4×4)α, at the two atoms of one dimer (Ga–H and As–H)", "note": "Its own record lists a doubt.", "r²SCAN+rVV10": 1.3, "HSE06-D3(BJ)": 1.38, "rev-vdW-DF2": 1.18, "RPBE": 1.2}, {"member": "(110), at two bonded surface atoms (Ga–H and As–H)", "note": "Its own record lists a doubt.", "r²SCAN+rVV10": 1.38, "HSE06-D3(BJ)": 1.45, "rev-vdW-DF2": 1.28, "RPBE": 1.28, "ωB97M-V": 1.64}, {"member": "(111)A-2×2, at two bonded surface atoms (Ga–H and As–H)", "note": "Its own record lists a doubt.", "r²SCAN+rVV10": 1.32, "HSE06-D3(BJ)": 1.37, "rev-vdW-DF2": 1.18, "RPBE": 1.23, "ωB97M-V": 1.58}], "agreement": {"margin": 0.03, "all methods but RPBE": {"on_each_member's_sign": {"agree": 3, "disagree": 0}, "on_each_pair's_order": {"agree": 2, "disagree": 0, "too_close_to_tell": 1}}, "all methods": {"on_each_member's_sign": {"agree": 3, "disagree": 0}, "on_each_pair's_order": {"agree": 2, "disagree": 0, "too_close_to_tell": 1}}, "HSE06-D3(BJ) against r²SCAN+rVV10": {"on_each_member's_sign": {"agree": 3, "disagree": 0}, "on_each_pair's_order": {"agree": 2, "disagree": 0, "too_close_to_tell": 1}, "mean_difference": 0.0667, "mean_absolute_difference_as_percent_of_the_mean_size": 5.0, "mean_absolute_difference_in_changes_between_members_as_percent_of_their_mean_size": 37.5}, "rev-vdW-DF2 against r²SCAN+rVV10": {"on_each_member's_sign": {"agree": 3, "disagree": 0}, "on_each_pair's_order": {"agree": 2, "disagree": 0, "too_close_to_tell": 1}, "mean_difference": -0.12, "mean_absolute_difference_as_percent_of_the_mean_size": 9.0, "mean_absolute_difference_in_changes_between_members_as_percent_of_their_mean_size": 50.0}, "ωB97M-V against r²SCAN+rVV10": {"on_each_member's_sign": {"agree": 2, "disagree": 0}, "on_each_pair's_order": {"agree": 1, "disagree": 0}, "mean_difference": 0.26, "mean_absolute_difference_as_percent_of_the_mean_size": 19.3, "mean_absolute_difference_in_changes_between_members_as_percent_of_their_mean_size": 0.0}, "RPBE against r²SCAN+rVV10": {"on_each_member's_sign": {"agree": 3, "disagree": 0}, "on_each_pair's_order": {"agree": 2, "disagree": 0, "too_close_to_tell": 1}, "mean_difference": -0.0967, "mean_absolute_difference_as_percent_of_the_mean_size": 7.3, "mean_absolute_difference_in_changes_between_members_as_percent_of_their_mean_size": 12.5}}}, {"quantity": "the reaction energy, in eV", "methods_and_checks": ["Plane-wave PAW DFT on slabs in the DFT code, with no zero-point terms. A learned potential proposed the structures, r²SCAN+rVV10 converged them, and any other method is a single point on those. This sort of step missed our check against measurements. Against 6 measured barriers to the desorption of H₂ from Si, Ge and diamond, and of HCl and HBr from Ge, with zero-point terms added and the lowest of our mechanisms for each, r²SCAN+rVV10 was off by 0.33 eV on average (15% of their mean size), and too high in 4. On the same structures the error was 0.34 eV (15%) in HSE06-D3(BJ), 0.43 eV (19%) in rev-vdW-DF2, 0.49 eV (21%) in RPBE. Of 8 differences over 0.3 eV between those cases, r²SCAN+rVV10 had the right sign in 8, and was off by 0.63 eV (39%) on average. Most of the references rest on desorption peaks with an assumed prefactor, and are uncertain by about 15%. The largest misses, on diamond, are each for one mechanism. RPBE has no dispersion term, so can put a state that dispersion binds, as it does a large adsorbed molecule, far too high. The methods' agreement is therefore also counted without it."], "members": [{"member": "(001)-c(4×4)α, at the two atoms of one dimer (Ga–H and As–H)", "note": "Its own record lists a doubt.", "r²SCAN+rVV10": 0.07, "HSE06-D3(BJ)": 0.12, "rev-vdW-DF2": -0.12, "RPBE": -0.26}, {"member": "(110), at two bonded surface atoms (Ga–H and As–H)", "note": "Its own record lists a doubt.", "r²SCAN+rVV10": 0.17, "HSE06-D3(BJ)": 0.22, "rev-vdW-DF2": 0.0, "RPBE": -0.18, "ωB97M-V": 0.23}, {"member": "(111)A-2×2, at two bonded surface atoms (Ga–H and As–H)", "note": "Its own record lists a doubt.", "r²SCAN+rVV10": -0.1, "HSE06-D3(BJ)": -0.07, "rev-vdW-DF2": -0.33, "RPBE": -0.45, "ωB97M-V": -0.07}], "agreement": {"margin": 0.03, "all methods but RPBE": {"on_each_member's_sign": {"agree": 1, "disagree": 1, "too_close_to_tell": 1}, "on_each_pair's_order": {"agree": 3, "disagree": 0}}, "all methods": {"on_each_member's_sign": {"agree": 1, "disagree": 2}, "on_each_pair's_order": {"agree": 3, "disagree": 0}}, "HSE06-D3(BJ) against r²SCAN+rVV10": {"on_each_member's_sign": {"agree": 3, "disagree": 0}, "on_each_pair's_order": {"agree": 3, "disagree": 0}, "mean_difference": 0.0433, "mean_absolute_difference_as_percent_of_the_mean_size": 38.2, "mean_absolute_difference_in_changes_between_members_as_percent_of_their_mean_size": 7.4}, "rev-vdW-DF2 against r²SCAN+rVV10": {"on_each_member's_sign": {"agree": 1, "disagree": 1, "too_close_to_tell": 1}, "on_each_pair's_order": {"agree": 3, "disagree": 0}, "mean_difference": -0.197, "mean_absolute_difference_as_percent_of_the_mean_size": 173.5, "mean_absolute_difference_in_changes_between_members_as_percent_of_their_mean_size": 22.2}, "ωB97M-V against r²SCAN+rVV10": {"on_each_member's_sign": {"agree": 2, "disagree": 0}, "on_each_pair's_order": {"agree": 1, "disagree": 0}, "mean_difference": 0.045, "mean_absolute_difference_as_percent_of_the_mean_size": 33.3, "mean_absolute_difference_in_changes_between_members_as_percent_of_their_mean_size": 11.1}, "RPBE against r²SCAN+rVV10": {"on_each_member's_sign": {"agree": 1, "disagree": 2}, "on_each_pair's_order": {"agree": 3, "disagree": 0}, "mean_difference": -0.343, "mean_absolute_difference_as_percent_of_the_mean_size": 302.9, "mean_absolute_difference_in_changes_between_members_as_percent_of_their_mean_size": 7.4}}}]}